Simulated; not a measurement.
{"formula": "CeSc(BO3)2", "space_group": "R-3", "property": "effective masses", "method": {"name": "r²SCAN+U without spin–orbit coupling or phonons, as the bare bands' conductivity masses, averaged over each edge's carriers at 300 K", "program": "The DFT code and BoltzTraP2 26.3.1"}, "notes": ["A carrier's mass is the harmonic mean over directions.", "The distance to the next band is the least at one k-point, among the states within 0.1 eV of the edge.", "A density-of-states mass is that of one band with both spins which would hold as many carriers.", "The moments are held in their order, which a real crystal may have lost at 300 K. Another order, even of nearly the same energy, can halve or double a heavy mass.", "Values are capped at 50 mₑ. A heavier mass is only rough, and the interpolation's noise can make it far too light.", "These masses can depend strongly on the U, and with the same U two codes differed by a quarter in one of our tests. Real carriers in such a crystal may hop as small polarons, which are left out.", "Coordinates of k are in the reciprocal axes of the conventional cell.", "The remaining notes are on the crystal's structure and ground state.", "In our tests on UO₂, CeO₂ and CeF₃, the gap in r²SCAN+U was about 1 to 3 eV too narrow (against the measured gaps in Chen and Kaltsoyannis, J. Phys. Chem. C 126, 11426, 2022; Lukens et al., Chemical Science, 2023; and Itoh et al., Journal of Luminescence, 2009).", "r²SCAN+U can choose the wrong magnetic order, or give one to a crystal that really has none."], "caution": "Some of these results are doubtful; see the notes after them.", "values": {"electron_mass_mₑ": 13, "electron_masses_by_direction_mₑ": {"in the ab plane": 18, "along c": 8.2}, "electron_density_of_states_mass_mₑ": 6.9, "effective_density_of_conduction_states_at_300_K_per_cm3": 4.5e+20, "conduction_bottom_at": "Γ", "distance_to_the_next_conduction_band_of_its_spin_eV": 0.03, "distance_to_the_conduction_bottom_of_the_other_spin_eV": 0.69, "hole_mass_mₑ": "over 50", "hole_masses_by_direction_mₑ": {"in the ab plane": "over 50", "along c": "over 50"}, "hole_density_of_states_mass_mₑ": 28, "effective_density_of_valence_states_at_300_K_per_cm3": 3.7e+21, "valence_top_at": "zone-boundary point k = (0, 0, 1.5)", "distance_to_the_next_valence_band_of_its_spin_eV": 2.41, "distance_to_the_valence_top_of_the_other_spin_eV": 2.42}, "structure": {"cell": {"a": 4.96, "c": 16.428}, "sites": [["Ce", "3a", 0, 0, 0], ["Sc", "3b", 0, 0, 0.5], ["B", "6c", 0, 0, 0.2418], ["O", "18f", 0.0386, 0.2947, 0.2438]], "relaxed_in": "r²SCAN+U (U = 1 eV on Ce)", "starting_structure": "a calculated one from the Alexandria database"}, "ground_state": {"method": "r²SCAN+U", "program": "dft", "energy_above_hull_meV_per_atom": 7, "magnetic_order": "ferromagnetic", "kind_of_order_is_decided_in_this_method": false}, "notes_on_the_results": {"notes": ["The valence band comes within 0.02 eV of its top at Γ too.", "Holes, whose edge lies at the zone-boundary point k = (0, 0, 1.5): 150 mₑ in the ab plane and 1500 along c, with a harmonic mean of 210. Their band comes within 0.02 eV of that edge at Γ, where the gap counts as direct. Their density-of-states mass, that of one band with both spins which would hold as many carriers as all their valleys do, is 27.7 mₑ. At the edge's own wavevector, the next band of its spin lies 2.72 eV lower. Among the states within 0.1 eV of the edge, that vertical distance falls to about 2.41 eV. The other spin's edge lies about 2.42 eV lower.", "The gap of these bands, 2.09 eV, is well under HSE06's, 4.68, so their edges may be other states than the real ones, or have other shapes.", "The conduction band may be cerium's 4f, which r²SCAN misplaces.", "The remaining notes are on the crystal's structure and ground state.", "The magnetic order is undecided, since the lowest states are too close to rank with confidence.", "The gap depends on the order: in r²SCAN+U and on the same k-points, another state, with opposed spins and no net moment, has a gap that is 0.06 eV wider."], "on_the_method": {"known_error": "We have no test on magnets or on bands as narrow as its electrons' and holes', whose masses depend strongly on the functional and the U, and whose real carriers often hop as small polarons."}}, "run_times": {"this_property": ["r²SCAN+U single point with band energies, 4 runs (10 atoms, 400 k-points, spin-polarised): from 17 s (bands at 114 k-points) to 27 s (bands at 320 k-points) on 16 vCPUs (Intel Xeon), summing to 91 s.", "BoltzTraP2, band interpolation and Boltzmann transport (10 atoms, 4 bands, 130 irreducible k-points): 5 s on 4 vCPUs (AMD EPYC).", "Together these used 25 vCPU-minutes."]}}